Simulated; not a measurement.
{"formula": "TlBa2PrCu2O7", "space_group": "P4/mmm", "property": "Bader charges", "method": {"name": "r²SCAN+U (U = 3 eV on Cu), with Bader's analysis of the density", "program": "our DFT code", "known_error": "In our tests on ten compounds of lanthanides with 4f in the core, our DFT code's charge on the lanthanide was 0.03 to 0.08 e higher than VASP's, and no other element's differed by more."}, "notes": ["Sites are numbered by element in the order of the structure's list, and are given only where an element's atoms differ by 0.05 e or more.", "A Bader charge is not an oxidation state: in a salt it's usually smaller, and in an alloy it also counts how the atoms share the space.", "Our own script averages the atoms' charges, and gives any maximum of the density on a bond between two like atoms of a non-metal or metalloid to those atoms.", "The values leave out spin–orbit coupling.", "The remaining notes are on the crystal's structure and ground state.", "Pr is calculated as trivalent, with its 4f electrons held in the core, so their moment and levels are left out. Its PAW file is pslibrary's, regenerated with an added f projector that was set by agreement with VASP.", "Pr's filled 4f level can really lie above the anions' bands, and narrow the gap greatly.", "VASP's runs for spin–orbit coupling didn't start from the ground state's filling of the orbitals, and with a U they may have ended in others.", "In our tests on ten oxides and oxychlorides of divalent Cu, the gap in r²SCAN with a U missed measured ones by 0.4 eV on average, and was from 1.0 too narrow to 0.4 too wide.", "The ground state's values with spin–orbit coupling are our DFT code's without it, plus the changes that VASP finds in r²SCAN+U, since our DFT code can't add it with our PAW files that hold 4f electrons in the core.", "r²SCAN+U can choose the wrong magnetic order, or give one to a crystal that really has none.", "Where Cu is beyond divalent, the gap and the moments can be false: r²SCAN with a U gave both to LaCuO₃, whose films are paramagnetic metals (Wang et al., arXiv:2504.07369, 2025)."], "values": {"mean_charges_e": {"Tl": 1.36, "Ba": 1.56, "Pr": 2.2, "Cu": 1.08, "O": -1.26}, "charges_of_unlike_sites_e": {"O1": -1.29, "O2": -1.21, "O3": -1.29}, "mean_basin_volumes_Å3": {"Tl": 19.5, "Ba": 22.1, "Pr": 15.8, "Cu": 10.3, "O": 13.2}}, "structure": {"cell": {"a": 3.902, "c": 12.647}, "sites": [["Tl", "1a", 0, 0, 0], ["Ba", "2h", 0.5, 0.5, 0.2037], ["Pr", "1d", 0.5, 0.5, 0.5], ["Cu", "2g", 0, 0, 0.3621], ["O", "1c", 0.5, 0.5, 0], ["O", "2g", 0, 0, 0.1636], ["O", "4i", 0, 0.5, 0.3773]], "relaxed_in": "r²SCAN+U (U = 3 eV on Cu)", "starting_structure": "a calculated one from the Open Quantum Materials Database"}, "ground_state": {"method": "r²SCAN+U", "program": "our DFT code", "energy_above_hull_meV_per_atom": 0, "magnetic_order_without_4f_moments": "antiferromagnetic"}, "run_times": {"this_property": ["Our DFT code, r²SCAN+U single point with Bader charges (26 atoms, 100 k-points, spin-polarised): 35 s on 16 vCPUs (AMD EPYC)."]}}